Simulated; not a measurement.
{"formula": "BaGa2As", "space_group": "Cm", "property": "electric field gradients and quadrupole couplings", "method": {"name": "r²SCAN+rVV10", "program": "dft", "known_error": "In our tests on 74 crystals, 83 quadrupole couplings of various elements lay typically 10% from the measured ones, and within 25% four times in five, though small ones can be far off."}, "notes": ["The gradients are for atoms at rest. Vzz is the tensor's principal value of largest size. A coupling is the size of eQVzz/h, for the isotope's tabulated quadrupole moment Q (Stone, IAEA, INDC(NDS)-0833, 2021). A site's number counts its element's sites in the structure's order."], "caution": "Some of these results are doubtful; see the notes after them.", "values": {"sites": {"Ba1": {"Vzz_1e21_V_per_m2": 11.0, "asymmetry": 0.47, "isotope": "137Ba", "quadrupole_coupling_size_MHz": 62.6, "highest_NQR_line_MHz": 32.4}, "Ba2": {"Vzz_1e21_V_per_m2": -7.1, "asymmetry": 0.73, "isotope": "137Ba", "quadrupole_coupling_size_MHz": 40.5, "highest_NQR_line_MHz": 22.0}, "Ga1": {"Vzz_1e21_V_per_m2": -4.92, "asymmetry": 0.94, "isotope": "69Ga", "quadrupole_coupling_size_MHz": 20.4, "highest_NQR_line_MHz": 11.6}, "Ga2": {"Vzz_1e21_V_per_m2": -3.9, "asymmetry": 0.57, "isotope": "69Ga", "quadrupole_coupling_size_MHz": 16.1, "highest_NQR_line_MHz": 8.48}, "Ga3": {"Vzz_1e21_V_per_m2": -9.67, "asymmetry": 0.91, "isotope": "69Ga", "quadrupole_coupling_size_MHz": 40.0, "highest_NQR_line_MHz": 22.6}, "Ga4": {"Vzz_1e21_V_per_m2": -6.35, "asymmetry": 0.2, "isotope": "69Ga", "quadrupole_coupling_size_MHz": 26.2, "highest_NQR_line_MHz": 13.2}, "As1": {"Vzz_1e21_V_per_m2": -5.32, "asymmetry": 0.64, "Vzz_axis": "at 60° to its shortest bond (to Ga)", "isotope": "75As", "quadrupole_coupling_size_MHz": 40.0, "highest_NQR_line_MHz": 21.3}, "As2": {"Vzz_1e21_V_per_m2": -18.4, "asymmetry": 0.27, "Vzz_axis": "along a", "isotope": "75As", "quadrupole_coupling_size_MHz": 138, "highest_NQR_line_MHz": 69.9}}}, "structure": {"cell": {"a": 11.807, "b": 4.318, "c": 8.753, "beta": 115.64}, "sites": [["Ba", "2a", 0, 0, 0], ["Ba", "2a", 0.0585, 0, 0.4934], ["Ga", "2a", 0.2569, 0, 0.8717], ["Ga", "2a", 0.3849, 0, 0.6729], ["Ga", "2a", 0.6383, 0, 0.8409], ["Ga", "2a", 0.7536, 0, 0.1869], ["As", "2a", 0.3806, 0, 0.1884], ["As", "2a", 0.7799, 0, 0.498]], "relaxed_in": "r²SCAN+rVV10", "starting_structure": "a calculated one from the Alexandria database"}, "ground_state": {"method": "r²SCAN+rVV10", "program": "dft", "energy_above_hull_meV_per_atom": 98, "magnetic_order": "none"}, "notes_on_the_results": {"notes": ["By Löwdin's projections, As1's p orbital along the axis of Vzz holds 1.30 electrons, and the two across it 1.18 each on average; As2's p orbital along the axis of Vzz holds 1.38 electrons, and the two across it 1.12 each on average. These counts move charge from anions to cations, so they compare only between sites with like neighbours, and to about 0.03 electron. In our tests such counts followed large changes of a gradient, but not always those of about 10%.", "At Ba1, Ba2, Ga1, Ga2, Ga3 and Ga4, a coarser mesh of k-points may change the gradient by up to a quarter, or by 0.04 × 10²¹ V/m² where it is small.", "Where the asymmetry is near 1, Vzz's sign and axis say little."]}, "run_times": {"this_property": ["r²SCAN+rVV10 single point with electric field gradients, 2 runs (8 atoms): 42 s (972 k-points) and 64 s (2,112 k-points) on 16 vCPUs (Intel Xeon).", "r²SCAN+rVV10 single point (8 atoms, 480 k-points): 38 s on 16 vCPUs (Intel Xeon).", "Together these used 38 vCPU-minutes."]}}